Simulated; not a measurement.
{"formula": "Na4Sc3PaSe8", "space_group": "R-3m", "property": "Bader charges", "method": {"name": "r²SCAN, with Bader's analysis of the density", "program": "our DFT code", "known_error": "In our tests on over 100 crystals, our DFT code's and VASP's mean charges of an element differed by 0.01 e in the median, and by about 0.3 e at most, in perchlorates, where our DFT code's match a calculation with all the electrons."}, "notes": ["Sites are numbered by element in the order of the structure's list, and are given only where an element's atoms differ by 0.05 e or more.", "A Bader charge is not an oxidation state: in a salt it's usually smaller, and in an alloy it also counts how the atoms share the space.", "Our own script averages the atoms' charges, and gives any maximum of the density on a bond between two like atoms of a non-metal or metalloid to those atoms.", "Electrons between the atoms, as in an electride, count as an atom's unless the density has a maximum there.", "The values leave out spin–orbit coupling.", "The remaining notes are on the crystal's structure and ground state.", "Few compounds of Pa have been made, so a missing competing phase is likelier than usual.", "A partly filled 5f shell has several states in r²SCAN, and a calculation can end in one that is up to 0.1 eV per atom above the lowest, with another gap and another ranking of the magnetic orders.", "r²SCAN can give a metal moments that are too large, or that the real one lacks, and can choose the wrong order."], "caution": "The crystal's structure or ground state is in some doubt; see the notes after the results.", "structure": {"cell": {"a": 7.985, "c": 20.776}, "sites": [["Na", "3a", 0, 0, 0], ["Na", "9e", 0.5, 0, 0], ["Sc", "9d", 0.5, 0, 0.5], ["Pa", "3b", 0, 0, 0.5], ["Se", "6c", 0, 0, 0.2394], ["Se", "18h", 0.1609, 0.8391, 0.0908]], "relaxed_in": "r²SCAN", "starting_structure": "a calculated one from the Alexandria database"}, "values": {"mean_charges_e": {"Na": 0.86, "Sc": 1.78, "Pa": 2.03, "Se": -1.35}, "charges_of_unlike_sites_e": {"Se1": -1.39, "Se2": -1.34}, "mean_basin_volumes_Å3": {"Na": 9.5, "Sc": 11.3, "Pa": 21.2, "Se": 36.2}}, "ground_state": {"method": "r²SCAN", "program": "our DFT code", "energy_above_hull_meV_per_atom": 22, "magnetic_order": "antiferromagnetic"}, "notes_on_the_results": {"notes": ["The remaining notes are on the crystal's structure and ground state.", "The ground state's moments on protactinium are the spins alone, without the orbital moments that spin–orbit coupling brings. The real moments on protactinium, and their order, may be quite different, or they may vanish.", "The ground state's Fermi level lies about 0.5 eV above a gap of about 1.7 eV, with 4 electrons between them for every 32 atoms. r²SCAN puts the filled 5f levels of protactinium too high and the empty ones too low, which can close a gap."]}, "run_times": {"this_property": ["Our DFT code, r²SCAN single point with Bader charges (32 atoms, 288 k-points, spin-polarised): 5.0 min on 16 vCPUs (Intel Xeon)."]}}